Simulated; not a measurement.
{"formula": "Ba2Pd6AlB", "space_group": "R-3m", "property": "optical response and colour of a metal", "method": {"name": "r²SCAN", "program": "dft", "known_error": "In our tests on 21 metals, its reflectance near 633 nm missed the measured one by 4 percentage points in the median, but by 19 to 28 in copper, TiN and AuAl₂, and in an earlier test by 38 in VN."}, "notes": ["The spectrum is that of independent particles, without local fields or spin–orbit coupling. The free electrons' damping isn't calculated, but taken as 0.1 eV. The transitions between bands are smeared by 0.1 eV, and their lifetimes, which would smooth peaks and dips, are left out.", "A reflectance is a flat surface's at normal incidence, and the colour is that of its mirror reflection in daylight. They and ε are means over polarisations. The film is free-standing and has that mean ε, and the sunlight is AM1.5G. The sphere is far smaller than the wavelength, and a value for a range is a mean over photon energy.", "The lowest plasmon is taken as the first energy at which ε₁ rises through zero with an ε₂ under 2, or under 5 if that zero is sharp. The strongest peak of energy loss can lie far higher. Over 8 eV ε₁ often grazes zero, so the plasmon can be many eV wide, and another zero could have counted. Its energy hasn't been tested against measurement."], "values": {"unscreened_plasma_energy_of_free_electrons_eV": 3.27, "least_unscreened_plasma_energy_over_polarisations_eV": 2.62, "polarisation_of_plasmon_and_onset": "across c", "lowest_plasmon_eV": 11.06, "interband_onset_eV": null, "reflectance_percent": {"450 nm": 49, "550 nm": 49, "633 nm": 51, "650 nm": 49}, "permittivity_at_633_nm": {"ε1": 2.7, "ε2": 19}, "interband_ε2": {"0.5 eV": 33, "0.75 eV": 23, "1 eV": 24, "1.25 eV": 24, "1.5 eV": 15, "2 eV": 19, "3 eV": 11, "5 eV": 5.6}, "colour_CIELAB": {"L*": 76, "a*": 2, "b*": 0, "C*": 2}, "sunlight_absorbed_by_an_opaque_piece_percent": 48, "daylight_through_a_10_nm_film_percent": 29, "width_of_hyperbolic_range_eV": 0.0, "absorption_of_a_small_sphere_in_water_um2_per_um3": {"400 to 700 nm": 18, "700 to 1350 nm": 6.9}, "mean_interband_ε2_from_800_to_2500_nm": 23}, "structure": {"cell": {"a": 6.033, "c": 18.635}, "sites": [["Ba", "6c", 0, 0, 0.2783], ["Pd", "18h", 0.1545, 0.8455, 0.1095], ["Al", "3a", 0, 0, 0], ["B", "3b", 0, 0, 0.5]], "relaxed_in": "r²SCAN", "starting_structure": "a calculated one from the Alexandria database"}, "ground_state": {"method": "r²SCAN", "program": "dft", "energy_above_hull_meV_per_atom": 89, "magnetic_order": "none"}, "notes_on_the_results": {"notes": ["The free electrons' plasma energy is 3.27 eV (3.6 across c and 2.6 along c). The plasmon is given for light polarised across c, where the crystal conducts best. That polarisation's ε₁ first rises through zero at 1.09 eV, but with an ε₂ of 21 that is too damped to count as a plasmon. The lowest zero that is sharp, or has little loss, is the plasmon at 11.06 eV.", "Up to 8 eV, the mean ε₂ of the transitions between bands has a local peak of 19 at 2.0 eV. For light polarised across c, the ε₂ of the transitions between bands is already over 1 at 0.3 eV, the lowest energy that is looked at, so no onset is given. A clear window, in which it stays under 1 just above the plasmon, is looked for only where the plasmon lies under 5 eV.", "At 633 nm, by axis, ε is 0.40 + 21i across c and 7.3 + 15i along c. Depending on the polarisation, it reflects 55% across c and 43% along c, a contrast of 11 points by the unrounded values.", "Between 0.5 and 5 eV, a small sphere of it in water absorbs with its most prominent peak at 1.56 eV, where its cross-section for each volume is 11 μm² per μm³ and ε is −0.51 + 12i for the polarisation that absorbs most. By 5 eV that cross-section has risen further, to 72. The sphere's plasmon needs ε₁ near −3.5 and a small ε₂.", "From 4.22 eV to 5.01 eV, ε₁ is negative for one polarisation and positive for another, and that is the widest of several such stretches. But to count as hyperbolic it has to be larger in size than ε₂ in both, and no such range is 0.05 eV wide. Within that stretch it comes nearest at 4.90 eV, where ε is −0.45 + 5.6i across c and 0.49 + 5.9i along c."]}, "run_times": {"this_property": ["r²SCAN single point with independent-particle optics (10 atoms, 7×7×7 k-mesh, 165 bands, k·p interpolation between the k-points): 3.3 min on 4 vCPUs (Intel Xeon)."]}}